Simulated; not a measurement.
{"material": "NbCr₂ on Si(110)", "family": "metallic compounds on silicon and germanium", "design": {"semiconductor": "Si", "face": "(110)", "contact": "NbCr2"}, "name": "NbCr₂ on Si(110)", "semiconductor": "Si", "semiconductor_face": "(110)", "contact": "NbCr2", "contact_structure": "relaxed from COD 1524739", "contact_space_group": "Fd-3m", "spin": "none, so any magnetic order is left out", "terminating_element": null, "segregated_element": null, "method": "Periodic cells of alternating semiconductor and contact, each with two interfaces and its own orientation of the contact, which takes the strain. The learned potential PET-MAD chose each cell's endings and arrangement. Our DFT code then relaxed all but the semiconductor's middle in r²SCAN (PAW, 480 eV). A barrier joins r²SCAN's Fermi level to the bulk's HSE06 band edges through the electrostatic potential in that middle, with spin–orbit coupling in the valence edge. It and the interface energy are means of the cell's two interfaces. The interface energy is against the bulk semiconductor and the strained contact, whose strain energy is the learned potential's, at the chemical potentials given, which are in the middle of any range that is left free, and against the pure element for any added atoms. That with no reservoir has each cell at the potentials that favour it least, of those that the two crystals allow. A relaxation has settled once its forces are under 0.12 eV/Å and the next step promises under 0.03 eV, or once they are under 0.35 eV/Å and two steps have gained under 0.03 eV.", "check_against_measurements": {"summary": "This method failed its comparison with measurements on such contacts. Against published barriers of 12 compound contacts on Si and Ge, half of them sputtered nitrides and most with one reading, it was 0.30 eV off (root mean square). The difference between two contacts was 0.36 eV off, which is worse than the 0.26 eV of predicting none, and had the right sign in only 7 of 18 pairs that differ by 0.2 eV or more. Three of the nitrides, including the worst miss, had an amorphous layer at the interface, which the calculation lacks, but it fails without them too. SiGe and interface energies are unchecked. So these values are this method's, and aren't known to be a real contact's.", "properties": {}}, "notes": ["every interface is clean and at 0 K; the search lets the outer 3 to 4 Å of each crystal mix, which for a reactive metal can take up most or all of the contact, as that may be only 11 Å thick", "the search is short and can miss the lowest arrangement, and the barriers have no image lowering or band bending", "the k-mesh is shifted to leave out the zone's centre, so states at a band's very edge aren't sampled; a negative barrier means that the Fermi level lies in the band, and its size is rough", "VASP supplied the band edges' small steps from the k-mesh to the true extrema, and the spin–orbit shift"], "caution": "Some of these results are doubtful; see the notes after them.", "electron_barrier_eV": 0.34, "hole_barrier_eV": 0.78, "hse06_band_gap_eV": 1.12, "interface_energy_J_per_m2": 0.26, "interface_energy_with_no_reservoir_J_per_m2": 0.28, "values_are": "means over the cells", "cells_without_a_result": 0, "barrier_standard_error_eV": 0.14, "barrier_standard_error_is": "from the 0.14 eV by which such a contact's cells usually scatter", "chemical_potentials_against_the_elements_eV": {"Si": 0.0, "Nb": -0.04, "Cr": -0.02}, "cells": [{"contact_face": "(110)", "contact_strains_percent": [-3.6, -3.6], "area_angstrom2": 62.8, "formula": "Cr44Nb27Si76", "electron_barrier_eV": 0.34, "hole_barrier_eV": 0.78, "interface_energy_J_per_m2": 0.26, "depth_of_the_deepest_atom_whose_bonding_differs_from_the_bulks_angstrom": 4.2, "k_mesh": [4, 4, 1], "largest_force_eV_per_angstrom": 0.105, "relaxation_settled": true, "thickest_mixed_layer_angstrom": 3.2, "contact_atoms": 71, "contact_atoms_over_3.6_angstrom_from_the_semiconductors": 42, "structure_from_the_learned_potential": {"lattice_angstrom": [[3.846, 5.44, 0.0], [-7.693, 5.44, 0.0], [-0.332, 1.395, 37.466]], "species": ["Cr", "Cr", "Nb", "Cr", "Cr", "Nb", "Nb", "Nb", "Cr", "Cr", "Cr", "Cr", "Si", "Cr", "Nb", "Nb", "Nb", "Nb", "Cr", "Cr", "Si", "Si", "Si", "Si", "Si", "Si", "Si", "Si", "Nb", "Si", "Nb", "Si", "Si", "Si", "Si", "Si", "Si", "Si", "Si", "Si", "Si", "Si", "Si", "Si", "Si", "Si", "Si", "Si", "Si", "Si", "Si", "Si", "Si", "Si", "Si", "Si", "Si", "Si", "Si", "Si", "Si", "Si", "Si", "Si", "Si", "Si", "Si", "Si", "Si", "Si", "Si", "Si", "Si", "Si", "Si", "Si", "Si", "Si", "Si", "Si", "Si", "Si", "Si", "Si", "Si", "Si", "Si", "Si", "Cr", "Si", "Si", "Nb", "Si", "Si", "Si", "Si", "Si", "Si", "Si", "Cr", "Nb", "Nb", "Cr", "Cr", "Nb", "Nb", "Cr", "Cr", "Cr", "Cr", "Cr", "Nb", "Nb", "Nb", "Cr", "Nb", "Cr", "Cr", "Cr", "Cr", "Cr", "Cr", "Cr", "Nb", "Nb", "Nb", "Nb", "Cr", "Cr", "Cr", "Cr", "Cr", "Cr", "Cr", "Cr", "Nb", "Nb", "Nb", "Nb", "Cr", "Cr", "Cr", "Cr", "Cr", "Cr", "Cr", "Cr"], "cartesian_positions_angstrom": [[-3.607, 8.234, -15.18], [-1.658, 6.878, -15.152], [-5.054, 4.159, -15.168], [2.129, 4.168, -15.135], [0.248, 5.528, -15.098], [-2.131, 4.163, -15.114], [-6.028, 6.874, -15.163], [-1.215, 1.448, -15.086], [0.252, 7.58, -13.895], [-3.554, 6.223, -13.919], [0.229, 3.48, -13.84], [-3.687, 10.256, -13.916], [-5.553, 5.477, -12.883], [-3.599, 4.199, -12.72], [-5.077, 8.194, -12.698], [-2.155, 8.258, -12.634], [-1.177, 5.486, -12.554], [1.661, 5.588, -12.5], [-1.631, 2.784, -12.485], [0.207, 1.394, -12.552], [0.13, 7.629, -11.501], [-3.573, 6.247, -11.487], [0.382, 3.528, -11.381], [-3.697, 10.046, -11.508], [-2.403, 4.132, -10.562], [-5.971, 6.875, -10.704], [-1.581, 1.493, -10.046], [-1.637, 6.93, -10.069], [-4.983, 4.235, -10.207], [0.25, 5.434, -9.866], [-3.851, 8.153, -9.676], [-7.453, 5.467, -9.228], [-5.2, 6.189, -8.539], [-1.889, 2.695, -7.904], [-0.015, 4.151, -7.84], [-1.989, 8.106, -7.685], [-3.879, 3.975, -7.776], [1.906, 2.834, -7.596], [-3.829, 9.515, -7.356], [-1.923, 6.74, -5.777], [-5.731, 6.808, -5.744], [-1.935, 1.428, -5.85], [-3.846, 5.376, -5.831], [-0.012, 0.126, -5.626], [0.022, 5.429, -5.826], [-3.846, 4.08, -3.846], [-3.846, 9.519, -3.846], [0.0, 4.08, -3.846], [-1.923, 8.159, -3.846], [1.923, 2.72, -3.846], [-1.923, 2.72, -3.846], [-1.923, 6.8, -1.923], [-5.77, 6.8, -1.923], [-1.923, 1.36, -1.923], [-3.846, 5.44, -1.923], [0.0, 0.0, -1.923], [0.0, 5.44, -1.923], [-3.846, 4.08, 0.0], [-3.846, 9.519, 0.0], [0.0, 4.08, 0.0], [-1.923, 8.159, 0.0], [1.923, 2.72, 0.0], [-1.923, 2.72, 0.0], [-1.923, 6.8, 1.923], [-5.77, 6.8, 1.923], [-1.923, 1.36, 1.923], [-3.846, 5.44, 1.923], [0.0, 0.0, 1.923], [0.0, 5.44, 1.923], [-3.846, 4.08, 3.846], [-3.846, 9.519, 3.846], [0.0, 4.08, 3.846], [-1.923, 8.159, 3.846], [1.923, 2.72, 3.846], [-1.923, 2.72, 3.846], [-1.94, 6.821, 5.814], [-5.78, 6.764, 5.741], [-1.906, 1.393, 5.827], [-3.844, 5.433, 5.782], [-0.002, -0.002, 5.712], [-0.003, 5.493, 5.759], [1.842, 2.69, 7.621], [-3.862, 9.392, 7.507], [-3.747, 4.112, 7.727], [-1.772, 8.106, 7.81], [-1.897, 2.649, 7.853], [-0.028, 4.2, 7.671], [-8.045, 5.974, 8.712], [0.103, 2.822, 9.458], [-3.708, 5.504, 9.631], [-5.769, 6.758, 9.65], [-6.483, 4.203, 9.847], [-2.307, 1.555, 10.009], [-1.619, 7.042, 9.989], [2.282, 4.346, 10.148], [-0.199, 4.654, 10.956], [-3.975, 7.648, 11.034], [-3.881, 3.592, 11.013], [-0.012, 0.906, 11.136], [-0.086, 6.862, 12.008], [1.369, 2.844, 12.203], [-2.478, 5.578, 12.107], [1.768, 5.564, 12.197], [-1.987, 8.27, 12.169], [-5.352, 5.563, 12.198], [-1.558, 2.816, 12.198], [-3.983, 9.671, 12.256], [-0.097, 4.862, 13.433], [-3.918, 7.604, 13.455], [-3.94, 3.523, 13.424], [-0.074, 0.807, 13.513], [-1.519, 6.908, 14.652], [-2.51, 1.484, 14.688], [2.302, 4.195, 14.726], [-2.016, 4.201, 14.684], [-6.32, 4.202, 14.699], [-0.093, 2.837, 14.718], [-5.838, 6.921, 14.73], [-3.913, 5.565, 14.702], [-3.928, 3.523, 15.971], [-0.093, 0.796, 16.0], [-3.929, 7.599, 15.986], [-0.094, 4.872, 15.978], [-1.544, 2.833, 17.245], [-5.374, 5.552, 17.244], [-2.48, 5.566, 17.233], [1.352, 2.842, 17.256], [-2.004, 8.273, 17.237], [1.824, 5.56, 17.252], [-3.934, 9.634, 17.249], [-0.091, 6.917, 17.24], [-3.931, 7.598, 18.51], [-0.094, 4.876, 18.52], [-0.094, 0.796, 18.513], [-3.933, 3.521, 18.513], [-1.528, 6.911, 19.785], [2.3, 4.19, 19.781], [-6.332, 4.206, 19.772], [-2.494, 1.49, 19.8], [-5.862, 6.917, 19.775], [-2.009, 4.199, 19.797], [-0.101, 2.835, 19.793], [-3.926, 5.56, 19.784], [-0.109, 0.788, 21.033], [-3.935, 3.52, 21.048], [-0.084, 4.883, 21.066], [-3.926, 7.601, 21.028]]}, "structure_relaxed_in_r2scan": {"lattice_angstrom": [[3.846, 5.44, 0.0], [-7.693, 5.44, 0.0], [-0.334, 1.345, 37.501]], "species": ["Cr", "Cr", "Nb", "Cr", "Cr", "Nb", "Nb", "Nb", "Cr", "Cr", "Cr", "Cr", "Si", "Cr", "Nb", "Nb", "Nb", "Nb", "Cr", "Cr", "Si", "Si", "Si", "Si", "Si", "Si", "Si", "Si", "Nb", "Si", "Nb", "Si", "Si", "Si", "Si", "Si", "Si", "Si", "Si", "Si", "Si", "Si", "Si", "Si", "Si", "Si", "Si", "Si", "Si", "Si", "Si", "Si", "Si", "Si", "Si", "Si", "Si", "Si", "Si", "Si", "Si", "Si", "Si", "Si", "Si", "Si", "Si", "Si", "Si", "Si", "Si", "Si", "Si", "Si", "Si", "Si", "Si", "Si", "Si", "Si", "Si", "Si", "Si", "Si", "Si", "Si", "Si", "Si", "Cr", "Si", "Si", "Nb", "Si", "Si", "Si", "Si", "Si", "Si", "Si", "Cr", "Nb", "Nb", "Cr", "Cr", "Nb", "Nb", "Cr", "Cr", "Cr", "Cr", "Cr", "Nb", "Nb", "Nb", "Cr", "Nb", "Cr", "Cr", "Cr", "Cr", "Cr", "Cr", "Cr", "Nb", "Nb", "Nb", "Nb", "Cr", "Cr", "Cr", "Cr", "Cr", "Cr", "Cr", "Cr", "Nb", "Nb", "Nb", "Nb", "Cr", "Cr", "Cr", "Cr", "Cr", "Cr", "Cr", "Cr"], "cartesian_positions_angstrom": [[-3.581, 8.325, -15.203], [-1.634, 6.968, -15.17], [-5.046, 4.254, -15.196], [2.156, 4.244, -15.144], [0.282, 5.617, -15.115], [-2.116, 4.24, -15.129], [-6.019, 6.935, -15.187], [-1.174, 1.532, -15.075], [0.311, 7.671, -13.9], [-3.537, 6.331, -13.96], [0.273, 3.581, -13.855], [-3.669, 10.321, -13.884], [-5.517, 5.563, -12.852], [-3.56, 4.265, -12.766], [-5.02, 8.26, -12.706], [-2.105, 8.349, -12.624], [-1.149, 5.577, -12.581], [1.712, 5.671, -12.46], [-1.569, 2.828, -12.472], [0.23, 1.474, -12.54], [0.178, 7.685, -11.485], [-3.487, 6.307, -11.523], [0.448, 3.614, -11.424], [-3.65, 10.118, -11.438], [-2.347, 4.166, -10.602], [-5.947, 6.917, -10.688], [-1.461, 1.475, -10.074], [-1.579, 7.068, -10.051], [-4.924, 4.369, -10.269], [0.249, 5.503, -9.914], [-3.825, 8.139, -9.688], [-7.352, 5.453, -9.134], [-5.091, 6.126, -8.431], [-1.881, 2.7, -7.946], [-0.001, 4.157, -7.859], [-1.971, 8.044, -7.641], [-3.901, 3.942, -7.785], [1.908, 2.803, -7.614], [-3.801, 9.441, -7.315], [-1.946, 6.699, -5.742], [-5.754, 6.81, -5.738], [-1.951, 1.434, -5.861], [-3.873, 5.35, -5.834], [-0.04, 0.113, -5.638], [0.016, 5.416, -5.821], [-3.846, 4.08, -3.846], [-3.846, 9.519, -3.846], [0.0, 4.08, -3.846], [-1.923, 8.159, -3.846], [1.923, 2.72, -3.846], [-1.923, 2.72, -3.846], [-1.923, 6.8, -1.923], [-5.77, 6.8, -1.923], [-1.923, 1.36, -1.923], [-3.846, 5.44, -1.923], [0.0, 0.0, -1.923], [0.0, 5.44, -1.923], [-3.846, 4.08, 0.0], [-3.846, 9.519, 0.0], [0.0, 4.08, 0.0], [-1.923, 8.159, 0.0], [1.923, 2.72, 0.0], [-1.923, 2.72, 0.0], [-1.923, 6.8, 1.923], [-5.77, 6.8, 1.923], [-1.923, 1.36, 1.923], [-3.846, 5.44, 1.923], [0.0, 0.0, 1.923], [0.0, 5.44, 1.923], [-3.846, 4.08, 3.846], [-3.846, 9.519, 3.846], [0.0, 4.08, 3.846], [-1.923, 8.159, 3.846], [1.923, 2.72, 3.846], [-1.923, 2.72, 3.846], [-1.934, 6.81, 5.799], [-5.804, 6.768, 5.745], [-1.897, 1.39, 5.832], [-3.859, 5.442, 5.773], [-0.015, -0.027, 5.734], [0.007, 5.486, 5.751], [1.858, 2.731, 7.606], [-3.817, 9.345, 7.521], [-3.767, 4.138, 7.732], [-1.734, 8.039, 7.813], [-1.902, 2.644, 7.889], [-0.009, 4.225, 7.688], [-7.93, 6.036, 8.617], [0.126, 2.875, 9.49], [-3.694, 5.534, 9.647], [-5.74, 6.839, 9.647], [-6.381, 4.25, 9.795], [-2.29, 1.541, 9.998], [-1.588, 7.068, 10.009], [2.316, 4.365, 10.108], [-0.211, 4.702, 10.951], [-3.943, 7.689, 11.003], [-3.879, 3.633, 10.986], [0.003, 0.924, 11.05], [-0.081, 6.891, 11.986], [1.396, 2.869, 12.152], [-2.468, 5.622, 12.083], [1.793, 5.588, 12.16], [-1.978, 8.329, 12.184], [-5.368, 5.595, 12.208], [-1.557, 2.827, 12.17], [-3.949, 9.733, 12.236], [-0.107, 4.892, 13.424], [-3.915, 7.639, 13.457], [-3.941, 3.558, 13.4], [-0.071, 0.84, 13.472], [-1.5, 6.951, 14.643], [-2.511, 1.508, 14.665], [2.305, 4.228, 14.707], [-2.014, 4.231, 14.671], [-6.319, 4.232, 14.719], [-0.1, 2.874, 14.695], [-5.825, 6.96, 14.717], [-3.899, 5.596, 14.697], [-3.925, 3.56, 15.955], [-0.087, 0.826, 15.961], [-3.916, 7.647, 15.974], [-0.066, 4.901, 15.956], [-1.53, 2.875, 17.246], [-5.348, 5.602, 17.245], [-2.462, 5.584, 17.231], [1.352, 2.87, 17.248], [-1.983, 8.299, 17.237], [1.83, 5.606, 17.245], [-3.923, 9.672, 17.238], [-0.079, 6.953, 17.236], [-3.914, 7.632, 18.512], [-0.074, 4.907, 18.532], [-0.077, 0.827, 18.501], [-3.922, 3.558, 18.525], [-1.498, 6.951, 19.809], [2.323, 4.237, 19.778], [-6.321, 4.226, 19.759], [-2.484, 1.519, 19.828], [-5.851, 6.953, 19.782], [-1.988, 4.231, 19.818], [-0.09, 2.868, 19.799], [-3.904, 5.592, 19.795], [-0.09, 0.821, 21.058], [-3.917, 3.566, 21.086], [-0.056, 4.907, 21.107], [-3.929, 7.627, 21.042]]}}], "notes_on_the_results": {"notes": ["in its cell the two crystals have mixed, so the interface isn't abrupt: the barrier there is that of the mixed layer found, and not of the contact's own crystal and face, and the interface energy includes the heat of that reaction, as far as this thin cell and short search let it go"]}, "run_times": ["structure search with the learned potential PET-MAD (147 atoms): 574 s on 16 vCPUs (Intel Xeon).", "r²SCAN relaxation in our DFT code (147 atoms): 286 s on 16 vCPUs (Intel Xeon).", "r²SCAN single point in our DFT code (147 atoms): 817 s on 16 vCPUs (AMD EPYC)."]}